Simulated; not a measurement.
{"kind": "a ferroelectric domain wall in a random alloy", "material": "Al₀.₈₃₃Lu₀.₁₆₇N", "phase": "wurtzite (P6₃mc), whose non-polar parent has flat hexagonal layers. That phase is assumed, and needn't be the stable one, nor switch in practice", "condition": "on its own relaxed lattice", "wall": "180° wall on (10-10), the zigzag inversion boundary IDB*", "method": "Plane-wave PAW DFT at 0 K, with no applied field and no zero-point energy, in the DFT code, whose builds are named with the runs below. The main method is r²SCAN+rVV10, on whose forces the structures were relaxed. The periodic cell has 216 sites and two walls, and is 25 Å long. It holds one random arrangement (number 1), with the guests spread evenly over the planes, and its lattice is the single domain's, relaxed in the host's shape. The wall's energy is the mean of four walls, from two cells in which the domains have changed places, so that the alloy's local preference for either domain cancels. One wall was then put at four places, 2.8 Å apart, which climbing elastic bands join, with the wall held flat, so that all the rows of atoms in one plane reverse together. A wall that moves row by row meets lower barriers. The learned potential PET-MAD proposed starts and steps. It relaxed 6 shaken copies of each single domain, 11 of each place of the wall and several starting paths for each band, and DFT tried the lowest. A copy of a single domain in which a row had reversed wasn't counted, though in a rich alloy one can be lower. The values in r²SCAN, PBEsol, LDA and HSE06 are single points on the main method's structures, stretched as each one's lattice of the pure host is, which tend to agree better than separate relaxations would. In a rich alloy the pure host's stretch leaves the other methods under stress. The DFT code's energies are on a shifted 2×2×1 k-mesh, at a cutoff of 540 eV (510 in HSE06). Its search for lower electronic states was on for each of those points, which were closed shells, without spin.", "numerical_checks": "One arrangement in a small cell is only a sample. Along one series of AlScN the wall's energy strayed from a smooth trend by up to about 20%. Barriers hold only for the cell that is named, since in AlN eight lone defects' effects on one changed by 100% of their mean size, on average, in a cell of twice the area.", "series": ["The 180° wall on (10-10), the zigzag inversion boundary IDB*, in AlN alloyed with Lu, in arrangement 1, changing the share of its Al that is replaced", "The 180° wall on (10-10), the zigzag inversion boundary IDB*, in AlN with about 17% of its Al replaced, in arrangement 1, changing the guests"], "lab_check": "No measured barrier or binding energy was found, nor any directly measured wall energy, so those are unchecked. The main method met five of six marks on walls' structure and gap, which were set beforehand. At GaN's (10-10) wall one domain's Ga layers lie 7.5 pm along c from the other's N layers, against a measured 8 ± 1 (7% less), and the wall expands by 4.7 pm, against 0 ± 4, which is the miss (1.7% of the planes' spacing; Labat et al., doi:10.1021/acsnano.5b03857). That plane is lower than (11-20), as is seen. The gap there is unchanged within 0.4%, where luminescence suggests a fall of 0.55% (arXiv:1607.04036). That met its mark only barely, so small changes of a gap shouldn't be trusted. In GaN with 31% Sc, the steps between facing columns are 2% larger for the metals, and 15% smaller for N, than those imaged in a film that its authors modelled at that share (arXiv:2312.08645).", "wall_energy_mJ_per_m2": {"r²SCAN+rVV10": 206, "r²SCAN": 196, "PBEsol": 197, "LDA": 209, "HSE06": 193}, "mean_barrier_of_the_three_steps_in_both_directions_mJ_per_m2": {"r²SCAN+rVV10": 489, "r²SCAN": 489, "PBEsol": 444, "LDA": 466, "HSE06": 489}, "agreement": "The methods agree on the sign of the wall's energy, and span 8% of the largest value. The methods agree on the sign of the mean barrier to one step of the wall, and span 9% of the largest value.", "frame": "The wall lies in the xy plane, with the domain A above it and B below, and a step moves it upwards, so that B grows. From the non-polar parent, A's cations are shifted against its anions towards +x, and B's towards −x, and at a 90° wall both towards +z as well. A row is a line of atoms along x.", "steps": [{"band": 1, "cations_in_the_rows_that_reverse": {"Al": 10, "Lu": 2}, "barrier_upwards_and_downwards_eV": {"r²SCAN+rVV10": [2.592, 2.765], "r²SCAN": [2.597, 2.78], "PBEsol": [2.368, 2.541], "LDA": [2.439, 2.611], "HSE06": [2.592, 2.781]}}, {"band": 2, "cations_in_the_rows_that_reverse": {"Al": 10, "Lu": 2}, "barrier_upwards_and_downwards_eV": {"r²SCAN+rVV10": [3.072, 3.242], "r²SCAN": [3.083, 3.241], "PBEsol": [2.809, 2.954], "LDA": [2.902, 3.052], "HSE06": [3.061, 3.25]}}, {"band": 3, "cations_in_the_rows_that_reverse": {"Al": 10, "Lu": 2}, "barrier_upwards_and_downwards_eV": {"r²SCAN+rVV10": [3.155, 2.981], "r²SCAN": [3.161, 2.99], "PBEsol": [2.879, 2.712], "LDA": [2.973, 2.805], "HSE06": [3.156, 2.965]}}], "in_r²SCAN+rVV10": {"lattice_Å": {"a": 3.206, "c": 5.055}, "shift_between_the_domains_as_a_share_of_the_pure_host's": 0.982, "wall's_area_in_the_cell_Å2": 97.3, "pure_host's_wall_energy_mJ_per_m2": 257, "bonds_and_charges": {"about": "An ion's neighbours are the counter-ions within 1.27 times the mean of its three shortest bonds.", "in_a_single_domain": {"Al": {"ions_by_number_of_neighbours": {"4": 90}, "shortest_mean_longest_bond_Å": [1.825, 1.907, 2.029], "least_and_most_Bader_charge": [2.48, 2.5]}, "N": {"least_and_most_Bader_charge": [-2.5, -1.99]}, "Lu": {"ions_by_number_of_neighbours": {"4": 17, "5": 1}, "shortest_mean_longest_bond_Å": [2.072, 2.154, 2.71], "least_and_most_Bader_charge": [1.9, 1.98]}}, "within_2.9_Å_of_the_walls": {"Al": {"ions_by_number_of_neighbours": {"4": 40}, "shortest_mean_longest_bond_Å": [1.826, 1.901, 2.02], "least_and_most_Bader_charge": [2.48, 2.5]}, "N": {"least_and_most_Bader_charge": [-2.51, -2.19]}, "Lu": {"ions_by_number_of_neighbours": {"4": 5, "5": 3}, "shortest_mean_longest_bond_Å": [2.085, 2.195, 2.698], "least_and_most_Bader_charge": [1.9, 1.98]}}}}, "gap_on_the_k-mesh,_which_misses_Γ,_in_a_single_domain_and_with_the_walls_eV": {"r²SCAN+rVV10": [4.62, 4.46], "HSE06": [5.41, 5.28]}, "structure_in_r²SCAN+rVV10": {"about": "The atoms within 2.9 Å of the plane where the domains were joined, in Å.", "cell": [[10.111, 0.0, 0.0], [0.0, 9.619, 0.0], [0.1, 1.573, 25.029]], "atoms": ["Al -0.387 6.282 -1.880", "N 2.788 6.394 -1.694", "Al -0.358 0.059 -1.889", "N 2.492 -0.045 -1.813", "Al -0.380 3.242 -1.847", "N 2.765 3.233 -1.855", "Al 4.694 6.348 -1.750", "N 7.857 6.135 -1.952", "Lu 4.689 0.019 -1.765", "N 7.854 0.186 -1.914", "Al 4.676 3.234 -1.846", "N 7.843 3.223 -1.881", "Al 2.036 7.948 -0.975", "N 0.016 7.974 -0.966", "Al 2.059 1.662 -1.040", "N 0.150 1.638 -0.995", "Al 2.229 4.784 -0.900", "N 0.293 4.786 -0.930", "Lu 7.516 7.979 -0.908", "N 5.323 7.835 -0.813", "Al 7.288 1.695 -0.968", "N 5.371 1.807 -0.849", "Al 7.138 4.697 -1.019", "N 5.210 4.769 -0.944", "Al 0.301 7.972 0.980", "N 2.186 7.854 0.850", "Al 0.289 1.663 0.918", "N 2.187 1.789 0.795", "Al 0.423 4.786 0.989", "N 2.347 4.786 1.009", "Al 5.446 8.006 1.058", "N 7.341 8.153 1.213", "Al 5.501 1.647 1.007", "N 7.443 1.599 0.927", "Al 5.332 4.727 0.951", "N 7.222 4.555 0.824", "Lu 2.759 9.648 1.838", "N -0.151 9.634 1.883", "Al 2.885 3.173 1.808", "N -0.272 3.230 1.839", "Al 2.899 6.411 1.801", "N -0.097 6.373 1.885", "Al 7.983 9.730 1.898", "N 4.912 9.656 1.831", "Al 7.946 3.160 1.804", "N 4.795 3.167 1.904", "Lu 7.879 6.250 1.891", "N 4.848 6.373 1.883"]}, "run_times": ["r²SCAN+rVV10 relaxation of the unit cell, with starts or steps proposed by the learned potential PET-MAD, and its Berry phases (4 atoms): 26 s on 8 vCPUs (AMD EPYC).", "r²SCAN+rVV10 relaxations and elastic bands of a clean wall in the DFT code, with starts or steps proposed by the learned potential PET-MAD (36 atoms): 259 s on 8 vCPUs (AMD EPYC).", "r²SCAN+rVV10 single points, with a search for lower electronic states (36 atoms): 39 s on 8 vCPUs (AMD EPYC).", "r²SCAN+rVV10 relaxations of the alloy's two single domains, in the DFT code, with starts or steps proposed by the learned potential PET-MAD (216 atoms): 307 s on 16 vCPUs (AMD EPYC).", "r²SCAN+rVV10 relaxations of the alloy with the wall at one place, in the DFT code, with starts or steps proposed by the learned potential PET-MAD, 5 runs (216 atoms): 191 to 259 s each on 16 vCPUs (AMD EPYC, Intel Xeon).", "r²SCAN+rVV10 elastic bands of one step of the wall, in the DFT code, with starts or steps proposed by the learned potential PET-MAD, 3 runs (216 atoms): 1,632 to 2,362 s each on 16 vCPUs (AMD EPYC).", "r²SCAN+rVV10 single points, with a search for lower electronic states (216 atoms): 653 s on 16 vCPUs (AMD EPYC).", "r²SCAN relaxation of the unit cell, with starts or steps proposed by the learned potential PET-MAD, and its Berry phases (4 atoms): 22 s on 8 vCPUs (AMD EPYC).", "r²SCAN single points, with a search for lower electronic states (216 atoms): 497 s on 16 vCPUs (AMD EPYC).", "PBEsol relaxation of the unit cell, with starts or steps proposed by the learned potential PET-MAD, and its Berry phases (4 atoms): 20 s on 8 vCPUs (AMD EPYC).", "PBEsol single points, with a search for lower electronic states (216 atoms): 385 s on 16 vCPUs (AMD EPYC).", "LDA relaxation of the unit cell, with starts or steps proposed by the learned potential PET-MAD, and its Berry phases (4 atoms): 17 s on 8 vCPUs (AMD EPYC).", "LDA single points, with a search for lower electronic states (216 atoms): 316 s on 16 vCPUs (AMD EPYC).", "HSE06 relaxation of the unit cell, with starts or steps proposed by the learned potential PET-MAD (4 atoms): 19 s on 8 vCPUs (AMD EPYC).", "HSE06 single points, with a search for lower electronic states (216 atoms): 185 s on one H200."]}